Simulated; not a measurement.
{"formula": "AgPdF4", "space_group": "I4/mcm", "property": "orbital make-up of the electronic states", "method": {"name": "r²SCAN, with Löwdin's projections of the states", "program": "our DFT code", "known_error": "In our tests on 61 crystals, our DFT code and VASP agreed within 0.05 eV on a centre and 1 point on a share nine times in ten, but another choice of orbitals often changes a share by 10 to 60% of itself, and typically moves a centre by 0.1 eV, or by 0.3 for an early metal's d and 0.7 for a metal's p."}, "notes": ["Our DFT code projects the states on free atoms' orbitals, made orthogonal by Löwdin's method, and our own script averages over energy, so counts and shares are approximate.", "A shell's centre is the mean energy of the middle 80% of its filled states, over all its element's atoms, and its marks are the means around their 10% and 90% points. Its count includes its share of the bonds, so a formally empty shell has one too.", "What a shell has below the lowest energy that is counted, as in the 2s bands of N, O and F, is left out, so its count can be short.", "Energies are from the Fermi level, and states are counted down to −12 eV. A shell may have gaps between its marks, so its centre is a mean and needn't be a level. Weight in a distant band can pull a mark far out, and the centre too.", "Densities of states are of both spins, and are converged to about 5%, except beside narrow peaks and in dips. Those at the Fermi level are averaged over about 0.1 eV, so beside a steep edge they take in its tail.", "The rest of the states lies in shells that aren't named, such as most elements' outer s, or in no orbital, as between the atoms. Most metals' empty p shells aren't projected on, so their neighbours' counts and shares take in part of that weight.", "The remaining notes are on the crystal's structure and ground state.", "Without a U, r²SCAN can turn an insulating oxide or halide with moments into a metal.", "r²SCAN can give a metal moments that are too large, or that the real one lacks, and can choose the wrong order."], "caution": "The crystal's structure or ground state is in some doubt; see the notes after the results.", "values": {"filled_shells": {"Ag 4d": {"electrons_per_atom": 9.8, "centre_eV": -1.01, "lower_mark_eV": -3.0, "upper_mark_eV": -0.3}, "Pd 4d": {"electrons_per_atom": 8.0, "centre_eV": -2.9, "lower_mark_eV": -6.3, "upper_mark_eV": -1.0}, "F 2p": {"electrons_per_atom": 5.6, "centre_eV": -4.28, "lower_mark_eV": -6.1, "upper_mark_eV": -1.8}}, "states_at_the_fermi_level_per_eV_per_atom": 0.54, "mean_states_per_eV_per_atom_in_ranges_from_the_fermi_level": {"−1.5 to 0 eV": 1.28, "−0.3 to 0 eV": 0.71, "0 to 0.3 eV": 0.52, "0 to 1.5 eV": 0.2}, "shares_at_the_fermi_level_percent": {"Pd 4d": 39, "Ag 4d": 33, "F 2p": 24, "the rest": 3}, "states_at_the_fermi_level_per_eV_per_atom_of_its_element": {"Ag 4d": 1.07, "Pd 4d": 1.25, "F 2p": 0.2}}, "structure": {"cell": {"a": 5.407, "c": 11.031}, "sites": [["Ag", "4a", 0, 0, 0.25], ["Pd", "4d", 0, 0.5, 0], ["F", "16l", 0.1902, 0.6902, 0.1183]], "relaxed_in": "r²SCAN", "starting_structure": "a calculated one from the Open Quantum Materials Database"}, "ground_state": {"method": "r²SCAN", "program": "our DFT code", "energy_above_hull_meV_per_atom": 55, "magnetic_order": "ferromagnetic", "kind_of_order_is_decided_in_this_method": false}, "notes_on_the_results": {"notes": ["Within 1.5 eV of the Fermi level the density of states, per eV and atom and averaged over about 0.1 eV, is highest (2.02) at −1.05 eV. It stays above half of that from −1.23 to −0.43 eV. Unaveraged, it is under 0.002, as in a gap or a very light band, from about +0.42 to +1.22 eV.", "The remaining notes are on the crystal's structure and ground state.", "Another structure of this formula, one from Alexandria in space group P2_1/c, lies 44 meV per atom below the crystal.", "The magnetic order is undecided, since the lowest states are too close to rank with confidence."]}, "run_times": {"this_property": ["Our DFT code, r²SCAN single point with density of states (12 atoms, 8×8×8 k-mesh, 14×14×14 k-mesh for the density of states, spin-polarised): 37 s on 16 vCPUs (AMD EPYC)."]}}